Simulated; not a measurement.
{"formula": "C18H14OS2", "space_group": "P-1", "property": "band gap", "method": {"name": "HSE06, without phonons or spin–orbit coupling, but for the values that name the coupling", "program": "dft", "known_error": ""}, "notes": ["HSE06's band edges were sought on its k-mesh, at points where the ground state's bands lie at or near their edges, and where its own levels pointed to a narrower gap. So a place that symmetry doesn't fix is usually taken from those bands, and is only rough.", "Coordinates of k are in the reciprocal axes of the conventional cell."], "structure": {"cell": {"a": 9.321, "b": 9.677, "c": 10.172, "alpha": 63.68, "beta": 65.28, "gamma": 62.19}, "sites": [["C", "2i", 0.0316, 0.0032, 0.2643], ["C", "2i", 0.032, 0.161, 0.1751], ["C", "2i", 0.0671, 0.7223, 0.9384], ["C", "2i", 0.0627, 0.4774, 0.6572], ["C", "2i", 0.0619, 0.084, 0.7279], ["C", "2i", 0.0894, 0.3136, 0.6919], ["C", "2i", 0.1465, 0.1987, 0.1999], ["C", "2i", 0.1868, 0.5107, 0.6681], ["C", "2i", 0.2301, 0.0741, 0.3044], ["C", "2i", 0.2161, 0.0364, 0.7507], ["C", "2i", 0.2323, 0.1849, 0.7333], ["C", "2i", 0.3296, 0.3844, 0.7121], ["C", "2i", 0.3506, 0.8773, 0.7607], ["C", "2i", 0.3542, 0.2208, 0.7451], ["C", "2i", 0.4059, 0.8155, 0.0086], ["C", "2i", 0.422, 0.3709, 0.3046], ["C", "2i", 0.4301, 0.363, 0.1705], ["C", "2i", 0.4412, 0.7793, 0.8676], ["H", "2i", 0.0024, 0.6378, 0.026], ["H", "2i", 0.0489, 0.4258, 0.3754], ["H", "2i", 0.0842, 0.7868, 0.9927], ["H", "2i", 0.1666, 0.3153, 0.1402], ["H", "2i", 0.1928, 0.6495, 0.885], ["H", "2i", 0.1717, 0.6369, 0.6431], ["H", "2i", 0.3233, 0.0725, 0.3424], ["H", "2i", 0.3008, 0.9299, 1.0156], ["H", "2i", 0.3362, 0.4638, 0.3602], ["H", "2i", 0.3747, 0.7169, 0.1103], ["H", "2i", 0.3473, 0.4572, 0.0994], ["H", "2i", 0.4227, 0.4158, 0.7199], ["H", "2i", 0.4651, 0.1237, 0.7785], ["H", "2i", 0.4839, 0.1746, 0.9874], ["O", "2i", 0.016, 0.7471, 0.3092], ["S", "2i", 0.1737, 0.9054, 0.3731], ["S", "2i", 0.4273, 0.7952, 0.6141]], "relaxed_in": "r²SCAN+rVV10", "starting_structure": "a measured one from the Crystallography Open Database"}, "values": {"band_gap_eV": 3.22, "gap_type": "indirect", "valence_top_at": "zone-boundary point k = (0.5, 0, 0.5)", "conduction_bottom_at": "zone-boundary point k = (0.5, 0.5, 0.5)", "least_direct_gap_eV": 3.27, "least_direct_gap_at": "near k = (0.52, 0.56, 0.32)", "band_gap_with_spin_orbit_eV": 3.22}, "ground_state": {"method": "r²SCAN+rVV10", "program": "dft", "energy_above_hull_meV_per_atom": 181, "band_gap_eV": 2.6, "magnetic_order": "none"}, "notes_on_the_results": {"notes": ["Spin–orbit coupling doesn't change the gap in r²SCAN on this structure, and so is taken not to change HSE06's.", "The remaining notes are on the crystal's structure and ground state.", "Its volume ends 7% smaller than in the measured structure from which it began. The calculation leaves out thermal and zero-point expansion."]}, "run_times": {"this_property": ["HSE06 single point with band energies (70 atoms, 12 k-points, bands at 8 k-points): 43 s on 32 vCPUs (Intel Xeon).", "r²SCAN single point, 2 runs (70 atoms): 8 s (3×3×3 k-mesh) and 40 s (60 k-points) on 16 vCPUs.", "r²SCAN single point with band energies, 3 runs (70 atoms, 3×3×3 k-mesh): from 37 s (bands at 47 k-points) to 60 s (bands at 98 k-points) on 16 vCPUs, summing to 2.3 min.", "r²SCAN+SOC single point with band energies (70 atoms, 3×3×3 k-mesh, with a search for the band edges over many further k-points): 37 s on 16 vCPUs (Intel Xeon).", "Together these used 82 vCPU-minutes.", "Of these, the runs added for a study of the band edges with spin–orbit coupling (methods run: r²SCAN, r²SCAN+SOC) used 59 vCPU-minutes.", "A calculation may also rest on runs that weren't added for it."]}}